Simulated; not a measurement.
{"formula": "LaInO3", "space_group": "Pnma", "property": "shifts of the vibrations at Γ with pressure", "method": {"name": "harmonic modes at Γ, from force constants by perturbation theory in r²SCAN, in cells with 2% less and more volume, with the shape and atoms relaxed", "program": "The DFT code, with our own scripts for the modes and their slopes", "known_error": "In our tests on 14 insulators without moments, half of 62 measured slopes, all under 10 cm⁻¹ per GPa, were met within 0.4, and nine in ten within 1.1."}, "notes": ["A Grüneisen parameter is −d ln ν/d ln V, and a slope is that times the frequency over the bulk modulus, both at zero pressure and 0 K.", "In our tests, two codes' Grüneisen parameters differed by up to 0.15 for lines above 170 cm⁻¹, and mostly by up to 0.4 for those from 90 to 150, and none under 90 was compared. For a line near 90 cm⁻¹ that pressure softens fast, they were −5.9 and −4.4.", "Polar modes are taken at their transverse frequencies.", "The remaining notes are on the crystal's structure and ground state.", "The gap in r²SCAN is typically 20 to 30% too narrow, by our tests."], "caution": "The crystal's structure or ground state is in some doubt; see the notes after the results.", "structure": {"cell": {"a": 5.949, "b": 8.252, "c": 5.734}, "sites": [["La", "4c", 0.0533, 0.25, 0.4845], ["In", "4a", 0, 0, 0], ["O", "4c", 0.4552, 0.25, 0.6129], ["O", "8d", 0.1984, 0.5598, 0.6961]], "relaxed_in": "r²SCAN", "starting_structure": "a measured one from the Crystallography Open Database"}, "values": {"highest_mode_slope_cm-1_per_GPa": 6.6, "highest_mode_gruneisen_parameter": 1.72, "least_gruneisen_parameter_of_modes_from_50_cm-1": 0.4, "modes": [{"frequency_cm-1": 100, "symmetry": "Ag", "allowed_in": "Raman", "gruneisen_parameter": 1.3, "slope_cm-1_per_GPa": 0.8, "kinetic_energy_and_motion": "La 97%"}, {"frequency_cm-1": 124, "symmetry": "Ag", "allowed_in": "Raman", "gruneisen_parameter": 2.3, "slope_cm-1_per_GPa": 1.8, "kinetic_energy_and_motion": "La 67%, O 33%"}, {"frequency_cm-1": 136, "symmetry": "Au", "allowed_in": "neither Raman nor infrared", "gruneisen_parameter": 0.4, "slope_cm-1_per_GPa": 0.4, "kinetic_energy_and_motion": "In 90%"}, {"frequency_cm-1": 201, "symmetry": "Ag", "allowed_in": "Raman", "gruneisen_parameter": 1.16, "slope_cm-1_per_GPa": 1.5, "kinetic_energy_and_motion": "O 66%, La 34%"}, {"frequency_cm-1": 264, "symmetry": "Ag", "allowed_in": "Raman", "gruneisen_parameter": 0.87, "slope_cm-1_per_GPa": 1.4, "kinetic_energy_and_motion": "O 99%"}, {"frequency_cm-1": 358, "symmetry": "Ag", "allowed_in": "Raman", "gruneisen_parameter": 1.42, "slope_cm-1_per_GPa": 3.2, "kinetic_energy_and_motion": "O 99%"}, {"frequency_cm-1": 383, "symmetry": "Ag", "allowed_in": "Raman", "gruneisen_parameter": 1.54, "slope_cm-1_per_GPa": 3.7, "kinetic_energy_and_motion": "O 100%; stretches In–O"}, {"frequency_cm-1": 417, "symmetry": "Ag", "allowed_in": "Raman", "gruneisen_parameter": 2.15, "slope_cm-1_per_GPa": 5.6, "kinetic_energy_and_motion": "O 100%; stretches In–O"}, {"frequency_cm-1": 602, "symmetry": "B2g", "allowed_in": "Raman", "gruneisen_parameter": 1.53, "slope_cm-1_per_GPa": 5.8, "kinetic_energy_and_motion": "O 100%; stretches In–O"}, {"frequency_cm-1": 611, "symmetry": "B3g", "allowed_in": "Raman", "gruneisen_parameter": 1.72, "slope_cm-1_per_GPa": 6.6, "kinetic_energy_and_motion": "O 100%; stretches In–O"}], "other_modes_as_cm-1_and_gruneisen_parameter": [[75, 1.3], [98, 1.6], [104, 1.3], [107, 1.4], [108, 2.3], [111, 3.5], [120, 1.4], [124, 2.5], [126, 1.6], [138, 2.0], [148, 1.6], [150, 1.7], [180, 1.02], [181, 2.09], [182, 1.03], [194, 1.88], [195, 1.17], [213, 0.66], [216, 1.06], [223, 0.83], [234, 1.28], [236, 0.6], [246, 1.29], [252, 1.43]], "bulk_modulus_GPa": 159, "percent_change_of_axes_for_1_percent_of_volume": {"a": 0.29, "b": 0.41, "c": 0.3}}, "ground_state": {"method": "r²SCAN", "program": "dft", "energy_above_hull_meV_per_atom": 0, "magnetic_order": "none"}, "notes_on_the_results": {"notes": ["23 more frequencies, from 252 to 562 cm⁻¹, aren't listed.", "A separate calculation of its harmonic spectrum, by frozen waves, found no imaginary mode at its own wavevectors.", "The remaining notes are on the crystal's structure and ground state.", "Only estimates put some other structures of this formula higher, so one may still be lower. They rest partly on a stored DFT result in the DFT code's r²SCAN, and partly on structures that a learned potential relaxed, and DFT didn't."]}, "run_times": {"this_property": ["r²SCAN relaxation in a fixed cell, 8 runs (20 atoms, 150 k-points): from 13 s (2 steps) to 57 s (6 steps) on 16 vCPUs, summing to 3.6 min.", "r²SCAN DFPT Γ-point phonons with their ground state, 3 runs (20 atoms, 36 k-points): 2.9 to 4.3 min each on 16 vCPUs, summing to 11 min.", "Together these used 4.0 vCPU-hours."]}}